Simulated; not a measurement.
{"material": "amorphous Ti₀.₈Si₀.₂O₂ on 4H-SiC", "family": "amorphous insulators on GaN and silicon carbide", "design": {"channel": "4H-SiC", "host": "Ti", "guest": "Si", "share": 0.2, "nitrogen": 0}, "what": "one periodic stack of amorphous Ti₀.₈Si₀.₂O₂ and 4H-SiC(0001), with two interfaces", "formula": "Ti28C120H24O82Si127", "method": "Quenched from the melt with the learned potential PET-MAD, and partly relaxed in r²SCAN with the channel's inner planes held. The barriers use this stack's line-up, HSE06 edges for the channel, and dielectric-dependent PBE0 edges for the vibrating glass. The channel is two mirrored halves, whose backs are capped with hydrogen and face each other across a gap.", "check_against_measurements": {"summary": "Barriers for holes were compared with 18 photoemission values from three groups, mostly of simple oxides on GaN. A change of insulator within one group's values was 0.63 eV off, against 1.03 eV for predicting no change, but among the metal oxides alone it was hardly better than predicting no change. Barriers for electrons failed the same check (1.6 eV off, no better than no change), and oxynitrides, the interface's own dipole and the other properties are unchecked.", "properties": {"barrier for holes": {"bar": "missed, with an error in a change of 0.63 eV, where 0.5 was allowed and predicting no change gives 1.03", "least_change_taken_as_resolved": "0.65 eV"}}, "failed": {"barrier for electrons": "an error in a change of 1.63 eV, against a bar of 0.50 and 1.60 for predicting no change"}}, "caveats": ["The hybrid's gaps of these glasses can miss those of real films by about 2 eV either way. Silica's is 9.9 eV against a measured 8.9 (Afanas'ev and Stesmans, 2000), and MgO's barriers on GaN are 2.3 eV for holes and 0.1 for electrons, against a measured 1.2 and 2.8 (Supardan and colleagues, 2019)."], "caution": "Some of these results are doubtful; see the notes after them.", "quench_ps": 13.8, "barriers_ev": {"electrons": 0.335, "holes": 1.783}, "r2scan_gap_at_one_k_point_ev": 1.864, "largest_force_left_ev_angstrom": 0.045, "structure_from_learned_potential": {"lattice_angstrom": [[9.228, 5.328, 0.0], [-9.228, 5.328, 0.0], [0.0, 0.0, 46.413]], "sites_fractional": [["Si", 0.9996, 0.502, 0.5903], ["Si", 0.1685, 0.8355, 0.5921], ["Si", 0.9999, 0.0014, 0.5903], ["Si", 0.1682, 0.3359, 0.5899], ["Si", 0.3336, 0.6667, 0.5889], ["Si", 0.3351, 0.1723, 0.5902], ["Si", 0.4991, 0.5035, 0.5883], ["Si", 0.6623, 0.8323, 0.5894], ["Si", 0.5022, 0.9992, 0.5902], ["Si", 0.6636, 0.3357, 0.5902], ["Si", 0.8315, 0.6729, 0.5906], ["Si", 0.834, 0.1688, 0.5919], ["C", 0.1667, 0.6691, 0.5773], ["C", 0.335, 0.003, 0.5782], ["C", 0.1658, 0.1674, 0.577], ["C", 0.3323, 0.5006, 0.5756], ["C", 0.4987, 0.8335, 0.5757], ["C", 0.4995, 0.3363, 0.5758], ["C", 0.6656, 0.6686, 0.5759], ["C", 0.8323, 0.001, 0.5775], ["C", 0.6679, 0.1693, 0.5778], ["C", 0.8324, 0.5036, 0.5779], ["C", 0.0023, 0.8358, 0.5774], ["C", 0.9997, 0.3344, 0.5774], ["Si", 0.1665, 0.6673, 0.5364], ["Si", 0.3334, 0.0003, 0.5367], ["Si", 0.1664, 0.1666, 0.5362], ["Si", 0.333, 0.4999, 0.5355], ["Si", 0.4998, 0.8333, 0.5357], ["Si", 0.4998, 0.3336, 0.5357], ["Si", 0.6665, 0.667, 0.5357], ["Si", 0.8332, 0.0004, 0.5364], ["Si", 0.6671, 0.1671, 0.5366], ["Si", 0.833, 0.5008, 0.5366], ["Si", 0.0007, 0.8337, 0.5365], ["Si", 0.9997, 0.3332, 0.5365], ["C", 0.1667, 0.5, 0.5227], ["C", 0.3333, 0.8333, 0.5227], ["C", 0.1667, 1.0, 0.5227], ["C", 0.3333, 0.3333, 0.5227], ["C", 0.5, 0.6667, 0.5227], ["C", 0.5, 0.1667, 0.5227], ["C", 0.6667, 0.5, 0.5227], ["C", 0.8333, 0.8333, 0.5227], ["C", 0.6667, 1.0, 0.5227], ["C", 0.8333, 0.3333, 0.5227], ["C", 0.0, 0.6667, 0.5227], ["C", 0.0, 0.1667, 0.5227], ["Si", 0.1667, 0.5, 0.4819], ["Si", 0.3333, 0.8333, 0.4819], ["Si", 0.1667, 1.0, 0.4819], ["Si", 0.3333, 0.3333, 0.4819], ["Si", 0.5, 0.6667, 0.4819], ["Si", 0.5, 0.1667, 0.4819], ["Si", 0.6667, 0.5, 0.4819], ["Si", 0.8333, 0.8333, 0.4819], ["Si", 0.6667, 1.0, 0.4819], ["Si", 0.8333, 0.3333, 0.4819], ["Si", 0.0, 0.6667, 0.4819], ["Si", 0.0, 0.1667, 0.4819], ["C", 0.1667, 0.6667, 0.4684], ["C", 0.3333, 0.0, 0.4684], ["C", 0.1667, 0.1667, 0.4684], ["C", 0.3333, 0.5, 0.4684], ["C", 0.5, 0.8333, 0.4684], ["C", 0.5, 0.3333, 0.4684], ["C", 0.6667, 0.6667, 0.4684], ["C", 0.8333, 0.0, 0.4684], ["C", 0.6667, 0.1667, 0.4684], ["C", 0.8333, 0.5, 0.4684], ["C", 0.0, 0.8333, 0.4684], ["C", 0.0, 0.3333, 0.4684], ["Si", 0.1667, 0.6667, 0.4277], ["Si", 0.3333, 0.0, 0.4277], ["Si", 0.1667, 0.1667, 0.4277], ["Si", 0.3333, 0.5, 0.4277], ["Si", 0.5, 0.8333, 0.4277], ["Si", 0.5, 0.3333, 0.4277], ["Si", 0.6667, 0.6667, 0.4277], ["Si", 0.8333, 0.0, 0.4277], ["Si", 0.6667, 0.1667, 0.4277], ["Si", 0.8333, 0.5, 0.4277], ["Si", 0.0, 0.8333, 0.4277], ["Si", 0.0, 0.3333, 0.4277], ["C", 1.0, 0.5, 0.4142], ["C", 0.1667, 0.8333, 0.4142], ["C", 0.0, 0.0, 0.4142], ["C", 0.1667, 0.3333, 0.4142], ["C", 0.3333, 0.6667, 0.4142], ["C", 0.3333, 0.1667, 0.4142], ["C", 0.5, 0.5, 0.4142], ["C", 0.6667, 0.8333, 0.4142], ["C", 0.5, 1.0, 0.4142], ["C", 0.6667, 0.3333, 0.4142], ["C", 0.8333, 0.6667, 0.4142], ["C", 0.8333, 0.1667, 0.4142], ["Si", 1.0, 0.5, 0.3734], ["Si", 0.1667, 0.8333, 0.3734], ["Si", 0.0, 0.0, 0.3734], ["Si", 0.1667, 0.3333, 0.3734], ["Si", 0.3333, 0.6667, 0.3734], ["Si", 0.3333, 0.1667, 0.3734], ["Si", 0.5, 0.5, 0.3734], ["Si", 0.6667, 0.8333, 0.3734], ["Si", 0.5, 1.0, 0.3734], ["Si", 0.6667, 0.3333, 0.3734], ["Si", 0.8333, 0.6667, 0.3734], ["Si", 0.8333, 0.1667, 0.3734], ["C", 0.1667, 0.6667, 0.3599], ["C", 0.3333, 0.0, 0.3599], ["C", 0.1667, 0.1667, 0.3599], ["C", 0.3333, 0.5, 0.3599], ["C", 0.5, 0.8333, 0.3599], ["C", 0.5, 0.3333, 0.3599], ["C", 0.6667, 0.6667, 0.3599], ["C", 0.8333, 0.0, 0.3599], ["C", 0.6667, 0.1667, 0.3599], ["C", 0.8333, 0.5, 0.3599], ["C", 0.0, 0.8333, 0.3599], ["C", 0.0, 0.3333, 0.3599], ["H", 0.1667, 0.6667, 0.3368], ["H", 0.3333, 0.0, 0.3368], ["H", 0.1667, 0.1667, 0.3368], ["H", 0.3333, 0.5, 0.3368], ["H", 0.5, 0.8333, 0.3368], ["H", 0.5, 0.3333, 0.3368], ["H", 0.6667, 0.6667, 0.3368], ["H", 0.8333, 0.0, 0.3368], ["H", 0.6667, 0.1667, 0.3368], ["H", 0.8333, 0.5, 0.3368], ["H", 0.0, 0.8333, 0.3368], ["H", 0.0, 0.3333, 0.3368], ["Si", 0.0043, 0.5025, 0.0005], ["Si", 0.1672, 0.8364, 0.9991], ["Si", 0.0022, 0.0039, 0.0008], ["Si", 0.1692, 0.3388, 0.0005], ["Si", 0.3315, 0.6722, 0.9988], ["Si", 0.3341, 0.1702, 0.0016], ["Si", 0.5005, 0.5038, 0.9998], ["Si", 0.6686, 0.8479, 0.9977], ["Si", 0.4957, 0.0027, 0.0004], ["Si", 0.6648, 0.3337, 0.0002], ["Si", 0.8336, 0.6685, 0.9983], ["Si", 0.838, 0.1719, 0.0016], ["C", 0.1675, 0.6706, 0.014], ["C", 0.3318, 0.003, 0.0144], ["C", 0.1682, 0.1715, 0.0139], ["C", 0.3354, 0.5065, 0.0131], ["C", 0.4992, 0.8369, 0.0126], ["C", 0.5009, 0.3378, 0.0144], ["C", 0.6679, 0.6747, 0.0112], ["C", 0.8349, 0.0034, 0.014], ["C", 0.6664, 0.1678, 0.0134], ["C", 0.8338, 0.5014, 0.0126], ["C", 0.9993, 0.8342, 0.0128], ["C", 0.0029, 0.3364, 0.0145], ["Si", 0.167, 0.6675, 0.0542], ["Si", 0.3329, 0.0001, 0.0545], ["Si", 0.1669, 0.1676, 0.0545], ["Si", 0.3338, 0.5015, 0.054], ["Si", 0.4998, 0.8335, 0.0538], ["Si", 0.5003, 0.3342, 0.0546], ["Si", 0.6671, 0.6688, 0.0532], ["Si", 0.8332, 0.9999, 0.0544], ["Si", 0.6663, 0.1668, 0.0542], ["Si", 0.8335, 0.5005, 0.0538], ["Si", 0.9996, 0.8328, 0.0538], ["Si", 0.0007, 0.3339, 0.0547], ["C", 0.1667, 0.5, 0.0677], ["C", 0.3333, 0.8333, 0.0677], ["C", 0.1667, 1.0, 0.0677], ["C", 0.3333, 0.3333, 0.0677], ["C", 0.5, 0.6667, 0.0677], ["C", 0.5, 0.1667, 0.0677], ["C", 0.6667, 0.5, 0.0677], ["C", 0.8333, 0.8333, 0.0677], ["C", 0.6667, 1.0, 0.0677], ["C", 0.8333, 0.3333, 0.0677], ["C", 0.0, 0.6667, 0.0677], ["C", 0.0, 0.1667, 0.0677], ["Si", 0.1667, 0.5, 0.1085], ["Si", 0.3333, 0.8333, 0.1085], ["Si", 0.1667, 1.0, 0.1085], ["Si", 0.3333, 0.3333, 0.1085], ["Si", 0.5, 0.6667, 0.1085], ["Si", 0.5, 0.1667, 0.1085], ["Si", 0.6667, 0.5, 0.1085], ["Si", 0.8333, 0.8333, 0.1085], ["Si", 0.6667, 1.0, 0.1085], ["Si", 0.8333, 0.3333, 0.1085], ["Si", 0.0, 0.6667, 0.1085], ["Si", 0.0, 0.1667, 0.1085], ["C", 0.1667, 0.6667, 0.1221], ["C", 0.3333, 0.0, 0.1221], ["C", 0.1667, 0.1667, 0.1221], ["C", 0.3333, 0.5, 0.1221], ["C", 0.5, 0.8333, 0.1221], ["C", 0.5, 0.3333, 0.1221], ["C", 0.6667, 0.6667, 0.1221], ["C", 0.8333, 0.0, 0.1221], ["C", 0.6667, 0.1667, 0.1221], ["C", 0.8333, 0.5, 0.1221], ["C", 0.0, 0.8333, 0.1221], ["C", 0.0, 0.3333, 0.1221], ["Si", 0.1667, 0.6667, 0.1628], ["Si", 0.3333, 0.0, 0.1628], ["Si", 0.1667, 0.1667, 0.1628], ["Si", 0.3333, 0.5, 0.1628], ["Si", 0.5, 0.8333, 0.1628], ["Si", 0.5, 0.3333, 0.1628], ["Si", 0.6667, 0.6667, 0.1628], ["Si", 0.8333, 0.0, 0.1628], ["Si", 0.6667, 0.1667, 0.1628], ["Si", 0.8333, 0.5, 0.1628], ["Si", 0.0, 0.8333, 0.1628], ["Si", 0.0, 0.3333, 0.1628], ["C", 1.0, 0.5, 0.1762], ["C", 0.1667, 0.8333, 0.1762], ["C", 0.0, 0.0, 0.1762], ["C", 0.1667, 0.3333, 0.1762], ["C", 0.3333, 0.6667, 0.1762], ["C", 0.3333, 0.1667, 0.1762], ["C", 0.5, 0.5, 0.1762], ["C", 0.6667, 0.8333, 0.1762], ["C", 0.5, 1.0, 0.1762], ["C", 0.6667, 0.3333, 0.1762], ["C", 0.8333, 0.6667, 0.1762], ["C", 0.8333, 0.1667, 0.1762], ["Si", 1.0, 0.5, 0.217], ["Si", 0.1667, 0.8333, 0.217], ["Si", 0.0, 0.0, 0.217], ["Si", 0.1667, 0.3333, 0.217], ["Si", 0.3333, 0.6667, 0.217], ["Si", 0.3333, 0.1667, 0.217], ["Si", 0.5, 0.5, 0.217], ["Si", 0.6667, 0.8333, 0.217], ["Si", 0.5, 1.0, 0.217], ["Si", 0.6667, 0.3333, 0.217], ["Si", 0.8333, 0.6667, 0.217], ["Si", 0.8333, 0.1667, 0.217], ["C", 0.1667, 0.6667, 0.2306], ["C", 0.3333, 0.0, 0.2306], ["C", 0.1667, 0.1667, 0.2306], ["C", 0.3333, 0.5, 0.2306], ["C", 0.5, 0.8333, 0.2306], ["C", 0.5, 0.3333, 0.2306], ["C", 0.6667, 0.6667, 0.2306], ["C", 0.8333, 0.0, 0.2306], ["C", 0.6667, 0.1667, 0.2306], ["C", 0.8333, 0.5, 0.2306], ["C", 0.0, 0.8333, 0.2306], ["C", 0.0, 0.3333, 0.2306], ["H", 0.1667, 0.6667, 0.2536], ["H", 0.3333, 0.0, 0.2536], ["H", 0.1667, 0.1667, 0.2536], ["H", 0.3333, 0.5, 0.2536], ["H", 0.5, 0.8333, 0.2536], ["H", 0.5, 0.3333, 0.2536], ["H", 0.6667, 0.6667, 0.2536], ["H", 0.8333, 0.0, 0.2536], ["H", 0.6667, 0.1667, 0.2536], ["H", 0.8333, 0.5, 0.2536], ["H", 0.0, 0.8333, 0.2536], ["H", 0.0, 0.3333, 0.2536], ["O", 0.6891, 0.1237, 0.9238], ["O", 0.6138, 0.4497, 0.6766], ["O", 0.2781, 0.4479, 0.7725], ["Ti", 0.3182, 0.5213, 0.6517], ["Si", 0.6665, 0.3285, 0.8593], ["Ti", 0.2174, 0.5693, 0.7603], ["O", 0.8824, 0.9349, 0.8082], ["O", 0.6243, 0.9544, 0.8693], ["Ti", 0.7231, 0.9136, 0.8425], ["O", 0.9979, 0.501, 0.6251], ["O", 0.7298, 0.7544, 0.8588], ["O", 0.2999, 0.4758, 0.9192], ["Ti", 0.1727, 0.9742, 0.7386], ["Si", 0.9462, 0.7041, 0.6971], ["O", 0.8296, 0.5919, 0.7192], ["O", 0.3227, 0.6805, 0.9631], ["O", 0.1107, 0.8197, 0.7076], ["Ti", 0.2623, 0.2786, 0.7846], ["O", 0.6866, 0.6294, 0.9116], ["O", 0.3386, 0.1745, 0.966], ["O", 0.81, 0.3424, 0.8755], ["O", 0.6457, 0.4684, 0.8668], ["O", 0.4948, 0.5053, 0.6243], ["O", 0.0164, 0.8782, 0.9205], ["Ti", 0.5534, 0.8993, 0.6553], ["O", 0.0208, 0.1745, 0.6714], ["O", 0.1632, 0.1686, 0.9215], ["Si", 0.7601, 0.0429, 0.9431], ["Si", 0.0094, 0.4975, 0.6595], ["Ti", 0.8661, 0.8163, 0.778], ["O", 0.6417, 0.339, 0.6251], ["O", 0.9975, 0.0025, 0.6264], ["O", 0.8552, 0.198, 0.7838], ["O", 0.6388, 0.1615, 0.7349], ["O", 0.1841, 0.3549, 0.9652], ["O", 0.8478, 0.1729, 0.9666], ["Ti", 0.6574, 0.5026, 0.9399], ["Ti", 0.8331, 0.8523, 0.6474], ["Ti", 0.625, 0.4968, 0.7146], ["O", 0.3052, 0.6236, 0.7248], ["O", 0.4124, 0.8236, 0.9068], ["O", 0.0076, 0.0126, 0.9664], ["Ti", 0.9632, 0.1393, 0.8081], ["O", 0.2097, 0.0404, 0.6687], ["Si", 0.0184, 0.0223, 0.9316], ["O", 0.8138, 0.8966, 0.7492], ["O", 0.8877, 0.1969, 0.7228], ["O", 0.7491, 0.9474, 0.6683], ["O", 0.8207, 0.6523, 0.963], ["O", 0.4786, 0.0529, 0.7864], ["O", 0.4611, 0.6872, 0.6747], ["O", 0.0082, 0.6417, 0.6711], ["O", 0.1604, 0.2409, 0.8175], ["Ti", 0.5084, 0.3654, 0.6456], ["O", 0.5885, 0.8706, 0.8137], ["O", 0.5111, 0.3342, 0.7314], ["O", 0.0634, 0.1601, 0.7686], ["Ti", 0.4715, 0.974, 0.8767], ["O", 0.6555, 0.8257, 0.6248], ["O", 0.136, 0.6703, 0.9209], ["O", 0.043, 0.8517, 0.7649], ["O", 0.3409, 0.1962, 0.6253], ["O", 0.369, 0.0198, 0.7287], ["Ti", 0.174, 0.1828, 0.654], ["O", 0.2969, 0.7287, 0.7841], ["Ti", 0.4886, 0.184, 0.759], ["O", 0.2854, 0.1312, 0.7637], ["Ti", 0.3127, 0.3366, 0.9361], ["Ti", 0.843, 0.1675, 0.6671], ["O", 0.3775, 0.8885, 0.6755], ["O", 0.0132, 0.3653, 0.9157], ["O", 0.9099, 0.6704, 0.8827], ["O", 0.5482, 0.8668, 0.7187], ["Ti", 0.5244, 0.0193, 0.711], ["Ti", 0.4729, 0.1621, 0.9418], ["O", 0.1637, 0.5116, 0.6683], ["O", 0.8838, 0.7941, 0.6797], ["O", 0.7477, 0.6301, 0.7889], ["O", 0.8168, 0.4785, 0.9248], ["Ti", 0.971, 0.6904, 0.9196], ["O", 0.8244, 0.7018, 0.625], ["O", 0.3406, 0.6561, 0.6239], ["O", 0.8359, 0.1698, 0.6273], ["O", 0.1761, 0.8393, 0.9646], ["O", 0.0192, 0.4652, 0.7556], ["O", 0.0851, 0.0531, 0.7187], ["O", 0.4779, 0.0036, 0.965], ["O", 0.5543, 0.6184, 0.7208], ["Ti", 0.6611, 0.4357, 0.7966], ["O", 0.8716, 0.0248, 0.9221], ["O", 0.5125, 0.9795, 0.6248], ["O", 0.501, 0.4926, 0.9643], ["O", 0.6336, 0.0848, 0.676], ["O", 0.1753, 0.8361, 0.6274], ["Si", 0.7415, 0.6353, 0.8778], ["O", 0.6436, 0.3216, 0.9651], ["Ti", 0.8301, 0.3194, 0.9124], ["Ti", 0.8438, 0.2922, 0.7538], ["Ti", 0.4293, 0.8859, 0.806], ["O", 0.0242, 0.4938, 0.9662], ["O", 0.3682, 0.0213, 0.917], ["Ti", 0.2049, 0.8711, 0.6669], ["O", 0.5366, 0.1731, 0.8695], ["O", 0.6735, 0.8926, 0.9628], ["O", 0.4666, 0.3354, 0.7913], ["O", 0.707, 0.3529, 0.7681], ["O", 0.7048, 0.3519, 0.8257], ["O", 0.4895, 0.3306, 0.9229], ["O", 0.8814, 0.354, 0.6735], ["Si", 0.4647, 0.6953, 0.7109], ["Ti", 0.1548, 0.5038, 0.9379], ["O", 0.1824, 0.3418, 0.6251], ["Ti", 0.9493, 0.0781, 0.7372], ["Ti", 0.3232, 0.8367, 0.9371], ["O", 0.3744, 0.8977, 0.8433], ["O", 0.3309, 0.3549, 0.6677], ["O", 0.8674, 0.1074, 0.8413]]}, "structure_after_r2scan": {"lattice_angstrom": [[9.228, 5.328, 0.0], [-9.228, 5.328, 0.0], [0.0, 0.0, 46.413]], "sites_fractional": [["Si", 0.9995, 0.4977, 0.5905], ["Si", 0.1684, 0.8317, 0.592], ["Si", 0.0002, 0.9976, 0.5902], ["Si", 0.1684, 0.3325, 0.59], ["Si", 0.3345, 0.6638, 0.5895], ["Si", 0.3351, 0.1685, 0.59], ["Si", 0.4998, 0.5002, 0.5886], ["Si", 0.663, 0.8287, 0.5892], ["Si", 0.5026, 0.9957, 0.5904], ["Si", 0.6638, 0.3321, 0.5901], ["Si", 0.8319, 0.6689, 0.5904], ["Si", 0.8342, 0.1651, 0.592], ["C", 0.1668, 0.6653, 0.5776], ["C", 0.3354, 0.9997, 0.5783], ["C", 0.1659, 0.1644, 0.577], ["C", 0.3328, 0.498, 0.5759], ["C", 0.499, 0.8304, 0.5758], ["C", 0.4996, 0.3332, 0.5758], ["C", 0.6658, 0.6651, 0.5758], ["C", 0.8328, 0.9981, 0.5775], ["C", 0.668, 0.1661, 0.5779], ["C", 0.833, 0.5003, 0.5779], ["C", 0.0024, 0.8325, 0.5773], ["C", 0.9999, 0.3312, 0.5775], ["Si", 0.1666, 0.6666, 0.5366], ["Si", 0.3336, 0.9998, 0.5368], ["Si", 0.1663, 0.166, 0.5362], ["Si", 0.3331, 0.4996, 0.5357], ["Si", 0.4997, 0.8327, 0.5357], ["Si", 0.4998, 0.3333, 0.5357], ["Si", 0.6664, 0.6663, 0.5357], ["Si", 0.8333, 0.9999, 0.5365], ["Si", 0.6671, 0.1666, 0.5367], ["Si", 0.8331, 0.5002, 0.5366], ["Si", 0.0007, 0.8331, 0.5365], ["Si", 0.9997, 0.3326, 0.5365], ["C", 0.1667, 0.5, 0.5227], ["C", 0.3333, 0.8333, 0.5227], ["C", 0.1667, 1.0, 0.5227], ["C", 0.3333, 0.3333, 0.5227], ["C", 0.5, 0.6667, 0.5227], ["C", 0.5, 0.1667, 0.5227], ["C", 0.6667, 0.5, 0.5227], ["C", 0.8333, 0.8333, 0.5227], ["C", 0.6667, 1.0, 0.5227], ["C", 0.8333, 0.3333, 0.5227], ["C", 0.0, 0.6667, 0.5227], ["C", 0.0, 0.1667, 0.5227], ["Si", 0.1667, 0.5, 0.4819], ["Si", 0.3333, 0.8333, 0.4819], ["Si", 0.1667, 1.0, 0.4819], ["Si", 0.3333, 0.3333, 0.4819], ["Si", 0.5, 0.6667, 0.4819], ["Si", 0.5, 0.1667, 0.4819], ["Si", 0.6667, 0.5, 0.4819], ["Si", 0.8333, 0.8333, 0.4819], ["Si", 0.6667, 1.0, 0.4819], ["Si", 0.8333, 0.3333, 0.4819], ["Si", 0.0, 0.6667, 0.4819], ["Si", 0.0, 0.1667, 0.4819], ["C", 0.1667, 0.6667, 0.4684], ["C", 0.3333, 0.0, 0.4684], ["C", 0.1667, 0.1667, 0.4684], ["C", 0.3333, 0.5, 0.4684], ["C", 0.5, 0.8333, 0.4684], ["C", 0.5, 0.3333, 0.4684], ["C", 0.6667, 0.6667, 0.4684], ["C", 0.8333, 0.0, 0.4684], ["C", 0.6667, 0.1667, 0.4684], ["C", 0.8333, 0.5, 0.4684], ["C", 0.0, 0.8333, 0.4684], ["C", 0.0, 0.3333, 0.4684], ["Si", 0.1667, 0.6667, 0.4277], ["Si", 0.3333, 0.0, 0.4277], ["Si", 0.1667, 0.1667, 0.4277], ["Si", 0.3333, 0.5, 0.4277], ["Si", 0.5, 0.8333, 0.4277], ["Si", 0.5, 0.3333, 0.4277], ["Si", 0.6667, 0.6667, 0.4277], ["Si", 0.8333, 0.0, 0.4277], ["Si", 0.6667, 0.1667, 0.4277], ["Si", 0.8333, 0.5, 0.4277], ["Si", 0.0, 0.8333, 0.4277], ["Si", 0.0, 0.3333, 0.4277], ["C", 1.0, 0.5, 0.4142], ["C", 0.1667, 0.8333, 0.4142], ["C", 0.0, 0.0, 0.4142], ["C", 0.1667, 0.3333, 0.4142], ["C", 0.3333, 0.6667, 0.4142], ["C", 0.3333, 0.1667, 0.4142], ["C", 0.5, 0.5, 0.4142], ["C", 0.6667, 0.8333, 0.4142], ["C", 0.5, 1.0, 0.4142], ["C", 0.6667, 0.3333, 0.4142], ["C", 0.8333, 0.6667, 0.4142], ["C", 0.8333, 0.1667, 0.4142], ["Si", 1.0, 0.5, 0.3734], ["Si", 0.1667, 0.8333, 0.3734], ["Si", 0.0, 0.0, 0.3734], ["Si", 0.1667, 0.3333, 0.3734], ["Si", 0.3333, 0.6667, 0.3734], ["Si", 0.3333, 0.1667, 0.3734], ["Si", 0.5, 0.5, 0.3734], ["Si", 0.6667, 0.8333, 0.3734], ["Si", 0.5, 1.0, 0.3734], ["Si", 0.6667, 0.3333, 0.3734], ["Si", 0.8333, 0.6667, 0.3734], ["Si", 0.8333, 0.1667, 0.3734], ["C", 0.1667, 0.6667, 0.3599], ["C", 0.3333, 0.0, 0.3599], ["C", 0.1667, 0.1667, 0.3599], ["C", 0.3333, 0.5, 0.3599], ["C", 0.5, 0.8333, 0.3599], ["C", 0.5, 0.3333, 0.3599], ["C", 0.6667, 0.6667, 0.3599], ["C", 0.8333, 0.0, 0.3599], ["C", 0.6667, 0.1667, 0.3599], ["C", 0.8333, 0.5, 0.3599], ["C", 0.0, 0.8333, 0.3599], ["C", 0.0, 0.3333, 0.3599], ["H", 0.1667, 0.6667, 0.3368], ["H", 0.3333, 0.0, 0.3368], ["H", 0.1667, 0.1667, 0.3368], ["H", 0.3333, 0.5, 0.3368], ["H", 0.5, 0.8333, 0.3368], ["H", 0.5, 0.3333, 0.3368], ["H", 0.6667, 0.6667, 0.3368], ["H", 0.8333, 0.0, 0.3368], ["H", 0.6667, 0.1667, 0.3368], ["H", 0.8333, 0.5, 0.3368], ["H", 0.0, 0.8333, 0.3368], ["H", 0.0, 0.3333, 0.3368], ["Si", 0.0032, 0.5001, 0.0004], ["Si", 0.1657, 0.8333, 0.9993], ["Si", 0.0013, 0.0014, 0.0008], ["Si", 0.1683, 0.3363, 0.0007], ["Si", 0.331, 0.6696, 0.9993], ["Si", 0.3331, 0.1679, 0.0017], ["Si", 0.4994, 0.501, 0.0001], ["Si", 0.6676, 0.8443, 0.9984], ["Si", 0.495, 0.0002, 0.0008], ["Si", 0.6643, 0.3314, 0.0002], ["Si", 0.8315, 0.6663, 0.9989], ["Si", 0.8371, 0.1691, 0.0014], ["C", 0.1664, 0.6682, 0.014], ["C", 0.3308, 0.0008, 0.0143], ["C", 0.1671, 0.169, 0.0138], ["C", 0.3346, 0.504, 0.0131], ["C", 0.4986, 0.8348, 0.0129], ["C", 0.5004, 0.3354, 0.0143], ["C", 0.6661, 0.6722, 0.0116], ["C", 0.8346, 0.0015, 0.014], ["C", 0.6662, 0.1659, 0.0132], ["C", 0.8331, 0.4996, 0.0125], ["C", 0.9984, 0.8323, 0.0128], ["C", 0.0016, 0.3341, 0.0143], ["Si", 0.1667, 0.667, 0.0542], ["Si", 0.3325, 0.9997, 0.0545], ["Si", 0.1667, 0.1672, 0.0544], ["Si", 0.3336, 0.5011, 0.054], ["Si", 0.4995, 0.8331, 0.0539], ["Si", 0.5002, 0.3337, 0.0545], ["Si", 0.6666, 0.6683, 0.0534], ["Si", 0.8332, 0.9996, 0.0544], ["Si", 0.6663, 0.1664, 0.0542], ["Si", 0.8334, 0.5, 0.0537], ["Si", 0.9995, 0.8325, 0.0538], ["Si", 0.0005, 0.3334, 0.0546], ["C", 0.1667, 0.5, 0.0677], ["C", 0.3333, 0.8333, 0.0677], ["C", 0.1667, 1.0, 0.0677], ["C", 0.3333, 0.3333, 0.0677], ["C", 0.5, 0.6667, 0.0677], ["C", 0.5, 0.1667, 0.0677], ["C", 0.6667, 0.5, 0.0677], ["C", 0.8333, 0.8333, 0.0677], ["C", 0.6667, 1.0, 0.0677], ["C", 0.8333, 0.3333, 0.0677], ["C", 0.0, 0.6667, 0.0677], ["C", 0.0, 0.1667, 0.0677], ["Si", 0.1667, 0.5, 0.1085], ["Si", 0.3333, 0.8333, 0.1085], ["Si", 0.1667, 1.0, 0.1085], ["Si", 0.3333, 0.3333, 0.1085], ["Si", 0.5, 0.6667, 0.1085], ["Si", 0.5, 0.1667, 0.1085], ["Si", 0.6667, 0.5, 0.1085], ["Si", 0.8333, 0.8333, 0.1085], ["Si", 0.6667, 1.0, 0.1085], ["Si", 0.8333, 0.3333, 0.1085], ["Si", 0.0, 0.6667, 0.1085], ["Si", 0.0, 0.1667, 0.1085], ["C", 0.1667, 0.6667, 0.1221], ["C", 0.3333, 0.0, 0.1221], ["C", 0.1667, 0.1667, 0.1221], ["C", 0.3333, 0.5, 0.1221], ["C", 0.5, 0.8333, 0.1221], ["C", 0.5, 0.3333, 0.1221], ["C", 0.6667, 0.6667, 0.1221], ["C", 0.8333, 0.0, 0.1221], ["C", 0.6667, 0.1667, 0.1221], ["C", 0.8333, 0.5, 0.1221], ["C", 0.0, 0.8333, 0.1221], ["C", 0.0, 0.3333, 0.1221], ["Si", 0.1667, 0.6667, 0.1628], ["Si", 0.3333, 0.0, 0.1628], ["Si", 0.1667, 0.1667, 0.1628], ["Si", 0.3333, 0.5, 0.1628], ["Si", 0.5, 0.8333, 0.1628], ["Si", 0.5, 0.3333, 0.1628], ["Si", 0.6667, 0.6667, 0.1628], ["Si", 0.8333, 0.0, 0.1628], ["Si", 0.6667, 0.1667, 0.1628], ["Si", 0.8333, 0.5, 0.1628], ["Si", 0.0, 0.8333, 0.1628], ["Si", 0.0, 0.3333, 0.1628], ["C", 1.0, 0.5, 0.1762], ["C", 0.1667, 0.8333, 0.1762], ["C", 0.0, 0.0, 0.1762], ["C", 0.1667, 0.3333, 0.1762], ["C", 0.3333, 0.6667, 0.1762], ["C", 0.3333, 0.1667, 0.1762], ["C", 0.5, 0.5, 0.1762], ["C", 0.6667, 0.8333, 0.1762], ["C", 0.5, 1.0, 0.1762], ["C", 0.6667, 0.3333, 0.1762], ["C", 0.8333, 0.6667, 0.1762], ["C", 0.8333, 0.1667, 0.1762], ["Si", 1.0, 0.5, 0.217], ["Si", 0.1667, 0.8333, 0.217], ["Si", 0.0, 0.0, 0.217], ["Si", 0.1667, 0.3333, 0.217], ["Si", 0.3333, 0.6667, 0.217], ["Si", 0.3333, 0.1667, 0.217], ["Si", 0.5, 0.5, 0.217], ["Si", 0.6667, 0.8333, 0.217], ["Si", 0.5, 1.0, 0.217], ["Si", 0.6667, 0.3333, 0.217], ["Si", 0.8333, 0.6667, 0.217], ["Si", 0.8333, 0.1667, 0.217], ["C", 0.1667, 0.6667, 0.2306], ["C", 0.3333, 0.0, 0.2306], ["C", 0.1667, 0.1667, 0.2306], ["C", 0.3333, 0.5, 0.2306], ["C", 0.5, 0.8333, 0.2306], ["C", 0.5, 0.3333, 0.2306], ["C", 0.6667, 0.6667, 0.2306], ["C", 0.8333, 0.0, 0.2306], ["C", 0.6667, 0.1667, 0.2306], ["C", 0.8333, 0.5, 0.2306], ["C", 0.0, 0.8333, 0.2306], ["C", 0.0, 0.3333, 0.2306], ["H", 0.1667, 0.6667, 0.2536], ["H", 0.3333, 0.0, 0.2536], ["H", 0.1667, 0.1667, 0.2536], ["H", 0.3333, 0.5, 0.2536], ["H", 0.5, 0.8333, 0.2536], ["H", 0.5, 0.3333, 0.2536], ["H", 0.6667, 0.6667, 0.2536], ["H", 0.8333, 0.0, 0.2536], ["H", 0.6667, 0.1667, 0.2536], ["H", 0.8333, 0.5, 0.2536], ["H", 0.0, 0.8333, 0.2536], ["H", 0.0, 0.3333, 0.2536], ["O", 0.6839, 0.1134, 0.9247], ["O", 0.6133, 0.4311, 0.6774], ["O", 0.3031, 0.4309, 0.7761], ["Ti", 0.3175, 0.5109, 0.6514], ["Si", 0.6711, 0.3124, 0.8616], ["Ti", 0.2294, 0.5398, 0.7627], ["O", 0.9132, 0.9079, 0.8086], ["O", 0.6327, 0.9461, 0.8709], ["Ti", 0.723, 0.8983, 0.8441], ["O", 0.9965, 0.4902, 0.6253], ["O", 0.7314, 0.738, 0.8584], ["O", 0.3024, 0.4723, 0.9195], ["Ti", 0.1841, 0.9604, 0.7386], ["Si", 0.9501, 0.6958, 0.6967], ["O", 0.8388, 0.5832, 0.7194], ["O", 0.323, 0.6766, 0.9635], ["O", 0.1157, 0.811, 0.7066], ["Ti", 0.2817, 0.2567, 0.7869], ["O", 0.6839, 0.6177, 0.9109], ["O", 0.3376, 0.172, 0.966], ["O", 0.8069, 0.3268, 0.8804], ["O", 0.649, 0.4533, 0.8664], ["O", 0.4958, 0.4989, 0.6247], ["O", 0.0149, 0.8711, 0.9203], ["Ti", 0.5521, 0.8844, 0.6543], ["O", 0.0217, 0.1617, 0.6709], ["O", 0.1618, 0.1624, 0.9216], ["Si", 0.7577, 0.0336, 0.9434], ["Si", 0.0082, 0.4854, 0.6596], ["Ti", 0.8865, 0.7879, 0.7783], ["O", 0.6422, 0.3334, 0.625], ["O", 0.9991, 0.995, 0.6264], ["O", 0.8588, 0.1358, 0.7792], ["O", 0.6467, 0.1361, 0.736], ["O", 0.1837, 0.3514, 0.9652], ["O", 0.8468, 0.1681, 0.9662], ["Ti", 0.6576, 0.4998, 0.9409], ["Ti", 0.836, 0.8445, 0.6472], ["Ti", 0.6341, 0.4803, 0.7153], ["O", 0.3109, 0.5954, 0.7266], ["O", 0.4161, 0.8196, 0.9078], ["O", 0.0068, 0.0075, 0.9663], ["Ti", 0.9831, 0.1039, 0.8083], ["O", 0.2179, 0.0344, 0.6692], ["Si", 0.0168, 0.015, 0.9316], ["O", 0.8279, 0.8683, 0.751], ["O", 0.8936, 0.1692, 0.7222], ["O", 0.7486, 0.935, 0.6681], ["O", 0.8139, 0.6493, 0.9636], ["O", 0.4821, 0.0225, 0.7869], ["O", 0.4629, 0.669, 0.6752], ["O", 0.0069, 0.6302, 0.6706], ["O", 0.1769, 0.2024, 0.8196], ["Ti", 0.5094, 0.3574, 0.6457], ["O", 0.5952, 0.848, 0.8144], ["O", 0.5344, 0.3205, 0.7341], ["O", 0.0891, 0.1522, 0.7699], ["Ti", 0.4743, 0.9595, 0.8776], ["O", 0.6561, 0.8184, 0.6246], ["O", 0.1411, 0.6663, 0.9206], ["O", 0.0648, 0.8296, 0.7651], ["O", 0.3406, 0.1904, 0.6252], ["O", 0.3775, 0.0046, 0.7284], ["Ti", 0.1777, 0.1738, 0.6541], ["O", 0.3017, 0.699, 0.7863], ["Ti", 0.5019, 0.1616, 0.7605], ["O", 0.2998, 0.1141, 0.7641], ["Ti", 0.3119, 0.3299, 0.9363], ["Ti", 0.8442, 0.1543, 0.6671], ["O", 0.3787, 0.8719, 0.6752], ["O", 0.0154, 0.3579, 0.917], ["O", 0.9119, 0.6585, 0.8827], ["O", 0.5495, 0.8448, 0.719], ["Ti", 0.5302, 0.9999, 0.7111], ["Ti", 0.4707, 0.1568, 0.9416], ["O", 0.1639, 0.5028, 0.6685], ["O", 0.8871, 0.7866, 0.6798], ["O", 0.7669, 0.6018, 0.7896], ["O", 0.8212, 0.4798, 0.9263], ["Ti", 0.9757, 0.6839, 0.9196], ["O", 0.8248, 0.6942, 0.625], ["O", 0.3458, 0.6546, 0.6246], ["O", 0.8367, 0.1616, 0.6274], ["O", 0.1733, 0.8319, 0.9646], ["O", 0.0316, 0.4255, 0.7591], ["O", 0.0912, 0.041, 0.7209], ["O", 0.4751, 0.9987, 0.9653], ["O", 0.561, 0.5995, 0.7212], ["Ti", 0.6795, 0.4087, 0.7983], ["O", 0.8692, 0.0168, 0.9221], ["O", 0.5143, 0.9743, 0.625], ["O", 0.4994, 0.4881, 0.9645], ["O", 0.6341, 0.0699, 0.6763], ["O", 0.1753, 0.8308, 0.6273], ["Si", 0.7429, 0.62, 0.8779], ["O", 0.6443, 0.318, 0.9648], ["Ti", 0.8322, 0.3142, 0.9174], ["Ti", 0.8523, 0.257, 0.7543], ["Ti", 0.4325, 0.8588, 0.8075], ["O", 0.0216, 0.4907, 0.9659], ["O", 0.362, 0.013, 0.9179], ["Ti", 0.21, 0.8632, 0.6664], ["O", 0.5356, 0.1575, 0.8703], ["O", 0.6718, 0.8861, 0.9633], ["O", 0.4851, 0.3047, 0.7933], ["O", 0.7218, 0.3179, 0.7711], ["O", 0.7233, 0.3316, 0.8285], ["O", 0.4879, 0.3239, 0.9229], ["O", 0.8829, 0.3414, 0.6742], ["Si", 0.4685, 0.6734, 0.7113], ["Ti", 0.1584, 0.4987, 0.9386], ["O", 0.184, 0.3361, 0.6253], ["Ti", 0.954, 0.0584, 0.741], ["Ti", 0.3222, 0.8328, 0.9383], ["O", 0.377, 0.8763, 0.8444], ["O", 0.3324, 0.3466, 0.668], ["O", 0.8731, 0.0854, 0.8391]]}, "definitions": "The barrier for holes is the channel's valence edge less the insulator's, and that for electrons is the insulator's conduction edge less the channel's. By our own rule, the glass's valence edge passes over one filled level for every 20 anions, which in oxides usually puts it 0.2 to 0.7 eV under the highest, and with nitrogen can put it further. Its conduction edge passes over up to as many empty levels that are spread over fewer than ten atoms.", "notes_on_the_results": {"known_limit": "Against 12 measured cases on GaN and SiC, ten of this method's conduction edges were within about 0.8 eV, as often high as low. MgO's was about 3 eV too low, and that of an oxide of Al and Ti 1.5 eV too high. So a change in the barrier for electrons between insulators was no better than predicting none. "}, "run_times": ["r²SCAN and HSE06 on the channel's crystal (8 atoms): 8 s on 16 vCPUs (Intel Xeon).", "melt, quench and vibrations of the glass with PET-MAD, 6 runs (105 atoms): 2,420 to 3,205 s each on 4 vCPUs (AMD EPYC).", "r²SCAN relaxation of the glass in the DFT code, 6 runs (105 atoms): 201 to 1,240 s each on 16 vCPUs (AMD EPYC, Intel Xeon).", "levels of the glass in the DFT code, once with HSE06 and twice with dielectric-dependent PBE0, 6 runs (105 atoms): 332 to 901 s each on 16 vCPUs (AMD EPYC, Intel Xeon).", "melt and quench of the insulator on the channel with PET-MAD, 10 runs (285 atoms): 580 to 1,775 s each on 16 vCPUs (AMD EPYC, Intel Xeon).", "r²SCAN relaxation of the stack in the DFT code, 10 runs (381 atoms): 153 to 373 s each on 16 vCPUs (AMD EPYC, Intel Xeon)."]}